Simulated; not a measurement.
{"title": "The binding of Ta–O pairs in Mo", "host": {"structure": "body-centred cubic", "space_group": "Im-3m (229)", "sites_in_the_supercell": 108, "its_shortest_side_Å": 13.4}, "method": "Plane-wave PAW DFT in VASP 6.6.1, at 0 K and with no zero-point energy, in one periodic supercell of the ideal crystal. The learned potential PET-MAD proposed starts, and r²SCAN relaxed them. PBEsol and RPBE are single points on those structures, scaled to each one's own volume, and might themselves prefer others. All three share r²SCAN's corrections for a denser k-mesh and for elastic images. Relaxations were at a fixed lattice, at 420 eV on a 2×2×2 Γ-centred mesh. The pairs' began shaken, and any symmetry that they nearly ended with was then made exact. The guests' values are from final single points at 500 eV, on a 3×3×3 Γ-centred mesh, with Gaussian smearing of 0.2 eV extrapolated to none. The denser mesh is 5×5×5 Γ-centred, with r²SCAN's density held, so VASP warns of its stress and forces, which aren't used. The potential relaxed 37 placings of the pair, and r²SCAN 3 of those: the nearest few, and the potential's lowest. So a lower form, or a bound one further apart, can have been missed. Sites are compared without the correction for images, with a replaced atom going to the bulk. Alone, Ta was first relaxed without spin, and then given a starting moment in the final point. No lone moment over 0.15 μB lasted, and the pairs ran without spin. A run with spin began with a few cycles of PBEsol+U, which aren't meant to converge, so that its moments started full. No value has a U.", "definitions": "A binding energy is the total energy of the two lone guests' cells, less that of the pair's cell and the perfect one, so it's positive where they attract. It's corrected for each cell's elastic energy with its periodic images, by point dipoles in an anisotropic continuum, from r²SCAN's stresses and stiffness in all three methods. Each guest is on the site that r²SCAN found lowest for it alone, of those listed as tried, and may shift in a pair. Only the lowest place of each sort is given, and another, such as a second kind of void, can lie within 0.03 eV. The host lacks only the atoms that the guests replace. No further vacancy, antisite or third guest takes part, and nothing precipitates, though any of those may lie far lower. Spins are collinear, with no spin–orbit coupling. A relaxation volume is that by which the free crystal would swell, and a moment is that in the atom's own sphere. A guest's neighbours are the host's atoms up to 0.35 Å beyond its nearest. A lone guest's offset of under 0.1 Å from its site may only be left from a shaken start.", "lab_check": "Pairs of a substitutional and an interstitial guest missed our mark against measurements. For O with Ti, V and Ta in Nb, r²SCAN binds too weakly by 0.19, 0.14 and 0.24 eV (27, 25 and 80%), so its mean error is 37% of their mean binding, where the mark was 30%. The signs and the order are right. Those measurements (Lauf and Altstetter, Acta Metall. 27, 1979) rest on a model of trapping in alloys of a few per cent. No other host, and no interstitial but O, was checked.", "known_errors": "The cell's size is probably the largest error. Going from 108 to 256 atoms moved r²SCAN's binding energy of the closest pair by 0.004 eV (2%) for Al–Al in Cu and 0.005 (10%) for Cu–Cu in Al, but by 0.08 (48%) for Ti–O in Al, whose greatest fell by 0.06 (60%). So one of under about 0.1 eV may be the cell's, even where the methods agree. Relaxing at the coarser settings can leave 0.02 eV, which is 20% of a weak binding of 0.1 eV. In five cases, denser meshes moved r²SCAN's by up to 0.024 eV (at most 14% of a case's largest), and the other two methods', with the shared correction, by up to 0.04 (at most 42%). In two, a higher cutoff with harder datasets moved them by up to 0.008 eV (5%). Those tests moved a lone guest's relaxation volume by up to 1.3 Å³ (20%). A harder search with the same potential, from another seed, found no lower pair in 6 of 6 cases. All these tests were in Al or Cu, but for one of the self-consistent mesh in Mo. Halving the smearing moves a binding energy by 0.005 eV on average (5% of a weak one), and by up to 0.025. No second code has repeated these values.", "host's_volume_per_atom_Å³": {"r²SCAN": 15.7, "PBEsol": 15.36, "RPBE": 16.04}, "lone_guests_in_r²SCAN": {"Ta": {"site": "in place of Mo", "neighbours_Å": "8 Mo at 2.75", "off_its_site_Å": 0.0, "Bader_charge": 0.6, "moment_μB": 0.0, "relaxation_volume_Å³": 2.0, "principal_elastic_dipoles_eV": [3.5, 3.5, 3.5]}, "O": {"site": "between the sites", "other_sites_tried_eV_above_it": {"off-centre in a vacancy of Mo": 0.35}, "neighbours_Å": "2 Mo at 1.94, 2 Mo at 2.22, 2 Mo at 2.28", "Bader_charge": -1.28, "relaxation_volume_Å³": 8.8, "principal_elastic_dipoles_eV": [8.1, 8.1, 28.9]}}, "pairs": [{"distance_Å": 1.94, "binding_energy_eV": {"r²SCAN": 0.024, "PBEsol": -0.013, "RPBE": 0.008}, "of_which_the_corrections_eV": {"for_images": 0.01, "to_the_densest_mesh": 0.006}, "r²SCAN": {"shared_neighbours": 3, "change_in_relaxation_volume_Å³": 0.3, "host's_largest_move_Å": 0.37, "Ta": {"neighbours_Å": "4 Mo at 2.63, 1 Mo at 2.93, 4 Mo at 2.97", "off_its_site_Å": 0.35, "Bader_charge": 0.75}, "O": {"neighbours_Å": "1 Mo at 1.93, 1 Mo at 2.22, 2 Mo at 2.27", "Bader_charge": -1.3}}}, {"distance_Å": 2.12, "binding_energy_eV": {"r²SCAN": 0.29, "PBEsol": 0.277, "RPBE": 0.267}, "of_which_the_corrections_eV": {"for_images": 0.01, "to_the_densest_mesh": 0.003}, "r²SCAN": {"shared_neighbours": 2, "change_in_relaxation_volume_Å³": 0.0, "host's_largest_move_Å": 0.37, "Ta": {"neighbours_Å": "6 Mo at 2.77, 2 Mo at 2.96", "off_its_site_Å": 0.02, "Bader_charge": 0.78}, "O": {"neighbours_Å": "2 Mo at 1.95, 1 Mo at 2.19", "Bader_charge": -1.3}}}, {"distance_Å": 3.76, "binding_energy_eV": {"r²SCAN": 0.027, "PBEsol": 0.039, "RPBE": 0.042}, "of_which_the_corrections_eV": {"for_images": 0.011, "to_the_densest_mesh": -0.008}, "r²SCAN": {"shared_neighbours": 0, "change_in_relaxation_volume_Å³": 0.3, "host's_largest_move_Å": 0.34, "Ta": {"neighbours_Å": "2 Mo at 2.75, 4 Mo at 2.76, 2 Mo at 2.77", "off_its_site_Å": 0.01, "Bader_charge": 0.61}, "O": {"neighbours_Å": "2 Mo at 1.94, 1 Mo at 2.08, 1 Mo at 2.12", "Bader_charge": -1.26}}}], "greatest_binding_energy_of_these_eV": {"r²SCAN": 0.29, "PBEsol": 0.277, "RPBE": 0.267}, "the_methods'_agreement": {"the_closest_form": "attracts in r²SCAN; is within 0.02 eV of no binding in PBEsol and RPBE", "each_method's_lowest_form": "attracts in r²SCAN, PBEsol and RPBE", "methods_that_prefer_another_form_than_r²SCAN's_by_over_0.02_eV": "none"}, "pairing_constant": {"about": "The number of pairs over the product of the lone guests' numbers, all three counted per host atom, in a dilute solution at equilibrium. It's summed over the listed forms that bind, each by its number of orientations, and has no vibrational or magnetic entropy, so it's good only to an order of magnitude at best. It's less sure where a lone guest rattles on its site, as F does in Cu, whose 24 orientations could as well count as one. The guests may not move fast enough to reach it.", "log10_at_100_°C": {"r²SCAN": 4.5, "PBEsol": 4.3, "RPBE": 4.2}, "log10_at_400_°C": {"r²SCAN": 2.8, "PBEsol": 2.7, "RPBE": 2.6}}, "atoms_near_r²SCAN's_lowest_pair_Å": "Ta 0.00 0.00 0.00; O -1.44 -1.55 0.00; Mo -1.59 -1.57 1.94; Mo -1.59 -1.57 -1.94; Mo 0.03 -3.17 0.00; Mo -3.18 0.04 0.00; Mo -3.16 -3.16 0.00; Mo 1.60 1.61 1.59; Mo 1.61 -1.57 -1.61; Mo 1.61 -1.57 1.61; Mo 1.60 1.61 -1.59; Mo -1.58 1.61 1.61; Mo -1.58 1.61 -1.61; Mo 3.16 0.02 0.00; Mo 0.01 3.16 0.00; Mo 0.02 0.03 3.20; Mo 0.02 0.03 -3.20", "run_times": ["a reference's energy against its size, by r²SCAN in VASP (1 atoms): 62 s on 32 vCPUs (AMD EPYC).", "a reference's energy against its size, by PBEsol in VASP (1 atoms): 46 s on 32 vCPUs (AMD EPYC).", "a reference's energy against its size, by RPBE in VASP (1 atoms): 48 s on 32 vCPUs (AMD EPYC).", "a relaxation by r²SCAN at the quick settings, in VASP, 9 runs (108 to 109 atoms): 2,053 to 10,764 s each on 32 vCPUs (AMD EPYC, Intel Xeon).", "the strained host, for its stiffness, by r²SCAN in VASP, 6 runs (1 atoms): 311 to 1,766 s each on 32 vCPUs (AMD EPYC).", "tests of the perfect cell for a distortion and a moment, by r²SCAN in VASP (108 atoms): 12,443 s on 32 vCPUs (AMD EPYC).", "a single point by r²SCAN at the final settings, and on a denser mesh with its density held, in VASP, 8 runs (108 to 109 atoms): 3,865 to 26,719 s each on 32 vCPUs (AMD EPYC, Intel Xeon).", "a search with the learned potential PET-MAD, 6 runs: 28 to 226 s each on 8 vCPUs (AMD EPYC, Intel Xeon).", "a single point by PBEsol at the final settings, in VASP, 6 runs (108 to 109 atoms): 833 to 2,665 s each on 32 vCPUs (AMD EPYC, Intel Xeon).", "a single point by RPBE at the final settings, in VASP, 6 runs (108 to 109 atoms): 1,046 to 3,751 s each on 32 vCPUs (AMD EPYC, Intel Xeon)."]}